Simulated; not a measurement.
{"formula": "La2Ir4GaAs3", "space_group": "P-4m2", "property": "electric field gradients and quadrupole couplings", "method": {"name": "r²SCAN", "program": "dft", "known_error": "These runs use's own PAW data, which differ from the ground state's."}, "notes": ["The gradients are for atoms at rest. Vzz is the tensor's principal value of largest size. A coupling is the size of eQVzz/h, for the isotope's tabulated quadrupole moment Q (Stone, IAEA, INDC(NDS)-0833, 2021). A site's number counts its element's sites in the structure's order.", "Spin–orbit coupling is left out, which can move the gradients at and beside Ir. In our tests it moved some heavy elements' by next to nothing, and Bi's in Bi₂Se₃ by over half."], "caution": "Some of these results are doubtful; see the notes after them.", "values": {"sites": {"La": {"Vzz_1e21_V_per_m2": -4.15, "asymmetry": 0.66, "isotope": "139La", "quadrupole_coupling_size_MHz": 20.7, "highest_NQR_line_MHz": 4.22}, "Ir1": {"Vzz_1e21_V_per_m2": -14.6, "asymmetry": 0.0, "Vzz_axis": "along c", "isotope": "191Ir", "quadrupole_coupling_size_MHz": 288, "highest_NQR_line_MHz": 144}, "Ir2": {"Vzz_1e21_V_per_m2": -12.0, "asymmetry": 0.0, "Vzz_axis": "along c", "isotope": "191Ir", "quadrupole_coupling_size_MHz": 236, "highest_NQR_line_MHz": 118}, "Ir3": {"Vzz_1e21_V_per_m2": 10.9, "asymmetry": 0.2, "Vzz_axis": "at right angles to c", "isotope": "191Ir", "quadrupole_coupling_size_MHz": 215, "highest_NQR_line_MHz": 108}, "Ga": {"Vzz_1e21_V_per_m2": -5.59, "asymmetry": 0.0, "isotope": "69Ga", "quadrupole_coupling_size_MHz": 23.1, "highest_NQR_line_MHz": 11.6}, "As1": {"Vzz_1e21_V_per_m2": -3.87, "asymmetry": 0.0, "isotope": "75As", "quadrupole_coupling_size_MHz": 29.1, "highest_NQR_line_MHz": 14.5}, "As2": {"Vzz_1e21_V_per_m2": -2.94, "asymmetry": 0.1, "isotope": "75As", "quadrupole_coupling_size_MHz": 22.1, "highest_NQR_line_MHz": 11.1}}}, "structure": {"cell": {"a": 4.245, "c": 10.308}, "sites": [["La", "2g", 0, 0.5, 0.2546], ["Ir", "1a", 0, 0, 0], ["Ir", "1b", 0.5, 0.5, 0], ["Ir", "2g", 0, 0.5, 0.628], ["Ga", "1c", 0.5, 0.5, 0.5], ["As", "1d", 0, 0, 0.5], ["As", "2g", 0, 0.5, 0.864]], "relaxed_in": "r²SCAN", "starting_structure": "a calculated one from the Alexandria database"}, "ground_state": {"method": "r²SCAN", "program": "dft", "energy_above_hull_meV_per_atom": 30, "magnetic_order": "none"}, "notes_on_the_results": {"notes": ["By Löwdin's projections in the DFT code, Ir1's d orbitals hold 8.08 electrons, and dxy + dx²−y² − (dxz + dyz)/2 − dz² is −0.20, with z along the axis of Vzz; Ir2's d orbitals hold 8.07 electrons, and dxy + dx²−y² − (dxz + dyz)/2 − dz² is −0.17, with z along the axis of Vzz; Ir3's d orbitals hold 8.14 electrons, and dxy + dx²−y² − (dxz + dyz)/2 − dz² is −0.01, with z along the axis of Vzz. These counts move charge from anions to cations, so they compare only between sites with like neighbours, and to about 0.03 electron. A positive imbalance makes Vzz more positive, but uneven p orbitals, which aren't counted, often outweigh it.", "The gradient at Ir1, Ir2 and Ir3 is less sure than the known error says.", "At La, Ga, As1 and As2, a coarser mesh of k-points may change the gradient by up to a quarter, or by 0.04 × 10²¹ V/m² where it is small."]}, "run_times": {"this_property": ["r²SCAN single point with electric field gradients (10 atoms, 2,250 k-points): 5.3 min on 4 vCPUs (Intel Xeon).", "r²SCAN single point with electric field gradients on a coarser k-mesh as a check (10 atoms, 968 k-points): 45 s on 4 vCPUs (Intel Xeon).", "r²SCAN single point (10 atoms, 486 k-points): 51 s on 4 vCPUs (AMD EPYC).", "Together these used 28 vCPU-minutes."]}}